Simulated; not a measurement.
{"formula": "GeSeS", "space_group": "P2_1/c", "property": "lattice thermal conductivity", "of": {"temperature_K": 600}, "method": {"name": "the phonons' Boltzmann equation with three-phonon, four-phonon and isotope scattering, and wave-like tunnelling between branches, on forces from r²SCAN+rVV10", "program": "The DFT code, phono3py 4.13 and FourPhonon 1.3, with our own scripts for the force constants", "known_error": "In our test of r²SCAN+rVV10 near 300 K on 14 crystals of layers or chains, and none of molecules, it was typically a factor of 1.4 from the measured value, and mostly too high."}, "notes": ["Se and S are ordered here on sites with like surroundings, over which a real sample may mix them at random. The conductivity is the ordered model's. Scattering by disorder is left out, so the disordered alloy's may be several times lower, above all where it mixes unlike masses.", "The conductivity is a mean over directions, for the perfect lattice as it is at 0 K, whether or not that survives to this temperature.", "The force constants were fitted to the forces in 118 randomly displaced supercells, with Born charges found by perturbation theory with r²SCAN.", "Across weak bonds the value is the least sure: in three layered crystals, other random supercells moved it by 11 to 24%, and the ratio of the best direction to the worst by up to 37%.", "The strongest bonds set the cubic forces' share, which says little of a loosely held atom.", "The carriers' medians are weighted by the heat that each mode carries, and that of the free path needn't be the product of the other two. These medians follow whichever modes still carry the heat, so more scattering can raise them.", "The carriers' speed along a direction is only its part that way, and the figures that name no direction are of the mean.", "Branches are counted from the lowest at each wavevector.", "The phonons' mesh has 693 wavevectors, and a listed mode's share of the heat is that of all its equivalent wavevectors together. The modes nearest Γ also stand for the longer waves that the mesh misses, so their shares, and those of the lowest frequencies, depend on the mesh. The four-phonon rates are sampled at random, so the lifetime and share of a mode that is scattered mostly that way can be far off.", "Tunnelling between branches is in the conductivity, and is left out of the shares of the heat and of the medians.", "The grains' walls are taken to scatter every phonon. The values by axis within one grain have the bulk crystal's tunnelling.", "Wavevectors q are in the reciprocal axes of the conventional cell.", "The remaining notes are on the crystal's structure and ground state.", "The gap in r²SCAN+rVV10 is typically 20 to 30% too narrow, by our tests."], "values": {"conductivity_W_per_m_K": 1.2, "conductivity_by_axis_W_per_m_K": {"a": 0.57, "b": 1.1, "c": 2.0}, "principal_conductivities_W_per_m_K": [0.56, 1.1, 2.0], "isotopically_pure_conductivity_W_per_m_K": 1.2, "conductivity_in_100_nm_grains_W_per_m_K": 1.0, "conductivity_by_axis_within_one_100_nm_grain_W_per_m_K": {"a": 0.48, "b": 0.99, "c": 1.6}, "frequency_below_which_heat_is_carried_in_100_nm_grains_cm-1": {"50%": 38, "90%": 125}, "percent_of_heat_by_the_lowest_three_branches_in_100_nm_grains": 66, "lattice_thermal_diffusivity_mm2_per_s": 0.78, "isochoric_heat_capacity_MJ_per_m3_K": 1.57, "heat_carriers": {"median_free_path_nm": 13, "median_speed_km_per_s": 1.6, "median_lifetime_ps": 7.4, "percent_of_heat_capacity_that_carries_half_the_heat": 1.7}, "heat_carriers_along_the_best_direction": {"median_speed_km_per_s": 1.5, "median_lifetime_ps": 7.4, "percent_of_heat_capacity_that_carries_half_the_heat": 0.95}, "heat_carriers_along_the_worst_direction": {"median_speed_km_per_s": 0.98, "median_lifetime_ps": 9.2, "percent_of_heat_capacity_that_carries_half_the_heat": 0.49}, "frequency_below_which_heat_is_carried_cm-1": {"50%": 34, "90%": 111}, "percent_of_heat_by_frequency_cm-1": {"0 to 20": 19, "20 to 40": 41, "40 to 60": 20, "60 to 80": 5, "80 to 100": 2, "100 to 120": 4, "120 to 140": 2, "140 to 160": 2, "over 160": 5}, "percent_of_heat_by_branch": {"1": 27, "2": 20, "3": 24, "4": 7, "5": 3, "6": 2, "7 to 36": 17}, "modes_that_carry_the_most_heat": [{"branch": 3, "at": "q = (1/9, 0, −1/11)", "equivalent_wavevectors": 2, "frequency_cm-1": 20, "speed_km_per_s": 3.8, "lifetime_ps": 25, "percent_of_heat": 2.2}, {"branch": 3, "at": "q = (0, 0, 1/11)", "equivalent_wavevectors": 2, "frequency_cm-1": 20, "speed_km_per_s": 3.9, "lifetime_ps": 24, "percent_of_heat": 2.1}, {"branch": 3, "at": "q = (0, 1/7, 1/11)", "equivalent_wavevectors": 4, "frequency_cm-1": 27, "speed_km_per_s": 3.5, "lifetime_ps": 10, "percent_of_heat": 1.4}, {"branch": 3, "at": "q = (1/9, 0, 1/11)", "equivalent_wavevectors": 2, "frequency_cm-1": 23, "speed_km_per_s": 3.3, "lifetime_ps": 22, "percent_of_heat": 1.2}, {"branch": 2, "at": "q = (0, 1/7, 1/11)", "equivalent_wavevectors": 4, "frequency_cm-1": 13, "speed_km_per_s": 1.8, "lifetime_ps": 35, "percent_of_heat": 1.2}, {"branch": 2, "at": "q = (0, 0, 1/11)", "equivalent_wavevectors": 2, "frequency_cm-1": 12, "speed_km_per_s": 2.3, "lifetime_ps": 38, "percent_of_heat": 1.1}, {"branch": 3, "at": "q = (0, 1/7, 0)", "equivalent_wavevectors": 2, "frequency_cm-1": 14, "speed_km_per_s": 2.4, "lifetime_ps": 28, "percent_of_heat": 1.1}, {"branch": 1, "at": "q = (1/9, 0, 0)", "equivalent_wavevectors": 2, "frequency_cm-1": 6, "speed_km_per_s": 1.3, "lifetime_ps": 83, "percent_of_heat": 1.0}], "heat_capacity_weighted_anharmonic_linewidth_percent_of_frequency": 2.8, "that_linewidth_without_four_phonon_scattering_percent": 1.4, "cubic_forces_at_classical_thermal_displacements_percent_of_harmonic": 24, "four_phonon_percent_of_heat_carrying_phonons_scattering": 19, "tunnelling_percent_of_conductivity": 9}, "structure": {"cell": {"a": 6.207, "b": 8.434, "c": 5.989, "beta": 99.86}, "sites": [["Ge", "4e", 0.1269, 0.1388, 0.1275], ["Se", "4e", 0.2529, 0.6076, 0.5073], ["S", "4e", 0.2533, 0.1385, 0.4985]], "relaxed_in": "r²SCAN+rVV10", "starting_structure": "a calculated one, made by putting other elements into a structure from the Materials Project or the Crystallography Open Database and relaxing it with the learned potential PET-OMat"}, "ground_state": {"method": "r²SCAN+rVV10", "program": "dft", "energy_above_hull_meV_per_atom": 7, "magnetic_order": "none"}, "notes_on_the_results": {"notes": ["The direction of the lowest principal value lies 4° from the normal to b and c.", "The conductivity would be 26% higher without four-phonon scattering, and 2% lower in the relaxation-time approximation.", "Our own correction for the longest sound waves, which phono3py's mesh samples poorly, gives 8% of the conductivity.", "Tunnelling isn't calculated again for the mean values without four-phonon scattering, with one isotope of each element and in grains, but is held at 0.11 W/(m K).", "By the fitted force constants, the lowest optical mode at Γ is 55 cm⁻¹, with 39% of its kinetic energy on Ge, 37% on Se and 24% on S; and the lowest mode of the waves that double the cell, at q = (1/2, 0, 0), is 19 cm⁻¹, moving the atoms mostly along c, with 42% of its kinetic energy on Se, 41% on Ge and 18% on S. Under 40 cm⁻¹ the fit can be off by tens of cm⁻¹, and can hide a weak instability.", "A separate calculation of its harmonic spectrum, by frozen waves, found no imaginary mode at its own wavevectors."]}, "run_times": {"this_property": ["Drawing of randomly displaced supercells: 2 s on 4 vCPUs (AMD EPYC).", "r²SCAN+rVV10 single point, 122 runs: from 9 s (36 atoms, 2×2×2 k-mesh) to 47 s (60 atoms, 12 k-points) on 16 vCPUs, summing to 35 min.", "r²SCAN DFPT permittivity and Born charges with their ground state (12 atoms, 60 k-points, further k-points of its own for the field's response): 31 s on 16 vCPUs (AMD EPYC).", "phono3py and FourPhonon, phonon Boltzmann transport with three-phonon scattering and randomly sampled four-phonon processes, after a fit of force constants to given forces (12 atoms, 693 three-phonon q-points): 4.3 min on 16 vCPUs (Intel Xeon).", "Together these used 11 vCPU-hours."]}}